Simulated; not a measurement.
{"formula": "SrMnO2Br", "space_group": "Cmcm", "property": "relaxed structure and formation energy", "method": {"name": "r²SCAN+U (U = 1.7 eV on Mn)", "program": "dft", "known_error": "On oxides and halides with a U in our tests, it missed measured formation enthalpies by 0.03 eV per atom and volumes by 1% on average. Its competing phases and elements may have used any of our builds. Put on one zero, their energies agreed within 0.13 meV per atom in nine of ten, but about one magnetic run in fifty ended in another state."}, "notes": ["A learned potential took the relaxation's first steps, and DFT finished it. No distortion of lower symmetry was looked for, except any that an order of spins or orbitals brings, so the crystal may be unstable against one.", "The hull is built from a list of measured and predicted phases of these elements, in the same method. Most of those were relaxed by a learned potential and then loosely by DFT, which in a few left the potential's cell as it was.", "The energies of the metals with a U, and of O₂, F₂ and Cl₂, each have a shift that is fitted to measured formation enthalpies.", "Our list of phases has no other structure of this formula, so none was compared.", "Its gap is called direct or indirect in the zone of the magnetic cell, which is twice as large as the crystal's primitive cell and folds its bands.", "In our tests on oxides, the gap in r²SCAN with a U missed measured ones by 0.5 eV on average, and was about as often too wide as too narrow.", "r²SCAN+U can choose the wrong magnetic order, or give one to a crystal that really has none."], "caution": "Some of these results are doubtful; see the notes after them.", "values": {"formation_energy_eV_per_atom": -2.453, "energy_above_hull_meV_per_atom": 0, "band_gap_eV": 3.48, "gap_is_direct": true, "least_direct_gap_eV": 3.48, "density_g_per_cm3": 4.3, "volume_Å3_per_atom": 19.63, "magnetic_order": "antiferromagnetic", "kind_of_order_is_decided_in_this_method": true, "net_moment_μB_per_formula_unit": 0.0, "dimensions_of_bonding": 3, "is_polar": false, "nearest_neighbours_Å": {"Mn–O": 1.89, "Sr–O": 2.53, "Mn–Br": 3.12}, "neighbours": {"Sr": "4 O at 2.53 Å, 2 Mn at 3.25 Å and 4 Br (2 at 3.27 and 2 at 3.30 Å) [SrO₄Br₄ square antiprism]", "Mn": "4 O at 1.89 Å, 2 Mn at 2.75 Å and 1 Br at 3.12 Å", "O": "2 Mn at 1.89 Å (93° apart) and 2 Sr at 2.53 Å", "Br": "1 Mn at 3.12 Å and 4 Sr (2 at 3.27 and 2 at 3.30 Å)"}, "shortest_distances_of_other_pairs_Å": {"Sr–Sr": 3.93}, "lowest_mixture_of_other_formulas": [{"formula": "Sr4OBr6", "space_group": "P6_3mc", "share_of_atoms": 0.367, "formation_energy_eV_per_atom": -2.594, "structure_is_from": "the Materials Project"}, {"formula": "Mn3O4", "space_group": "I4_1/amd", "share_of_atoms": 0.311, "formation_energy_eV_per_atom": -2.061}, {"formula": "SrMnO3", "space_group": "C222_1", "share_of_atoms": 0.222, "formation_energy_eV_per_atom": -2.551, "structure_is_from": "the Materials Project"}, {"formula": "Sr2Mn2O5", "space_group": "Pbam", "share_of_atoms": 0.1, "formation_energy_eV_per_atom": -2.611, "structure_is_from": "the Materials Project"}], "energy_above_that_mixture_meV_per_atom": -33}, "structure": {"cell": {"a": 5.764, "b": 12.438, "c": 5.478}, "sites": [["Sr", "4c", 0, 0.1136, 0.25], ["Mn", "4c", 0, 0.4921, 0.25], ["O", "8e", 0.2755, 0, 0], ["Br", "4c", 0, 0.7432, 0.25]], "relaxed_in": "r²SCAN+U (U = 1.7 eV on Mn)", "before_relaxation": {"source": "a calculated one from the Alexandria database", "space_group": "Cmcm", "cell": {"a": 5.809, "b": 12.678, "c": 5.567}, "sites": [["Sr", "4c", 0, 0.113, 0.25], ["Mn", "4c", 0, 0.4909, 0.25], ["O", "8e", 0.2738, 0, 0], ["Br", "4c", 0, 0.7422, 0.25]]}}, "notes_on_the_results": {"notes": ["Through its 4 O and 4 Br, Sr shares faces with 2 Mn, edges with 6 Sr, and corners with 4 Sr and 6 Mn. Through its 4 O and 1 Br, Mn shares faces with 2 Sr, edges with 2 Mn, and corners with 6 Sr.", "The formation energy is relative to fcc Sr (ferromagnetic in r²SCAN, unlike the real metal; the moments lower that metal by about 8 meV per Sr atom), Mn's fitted energy, O₂'s fitted energy and solid Br₂.", "The relaxed crystal is itself among the listed phases, one from Alexandria.", "Occupations of the d shells' natural orbitals, out of 1 for each spin, with U = 1.7 eV on Mn: Mn, majority 1.00, 0.99 × 2, 0.96, 0.48 and minority 0.29, 0.11, 0.10 × 2, 0.08.", "The electrons with a U may settle in several states, and this is the lowest that a search found in this cell."]}, "run_times": {"relaxation_and_ground_state": ["The learned potential PET-OMat, first guess at the structure, which DFT may not use (10 atoms): 10 s on 4 vCPUs (Intel Xeon).", "r²SCAN+U single point, 15 runs (spin-polarised): from 10 s (10 atoms, 48 k-points, light settings) to 53 s (20 atoms, 120 k-points) on 4 vCPUs, summing to 5.1 min.", "r²SCAN+U single point (20 atoms, 24 k-points, spin-polarised, light settings): 16 s on 16 vCPUs (Intel Xeon).", "r²SCAN+U search for the lowest filling of the orbitals, 2 runs (spin-polarised, light settings): 12 s (20 atoms, 8 k-points) and 19 s (10 atoms, 3×3×3 k-mesh) on 4 vCPUs (Intel Xeon).", "r²SCAN+U relaxation, 2 runs (spin-polarised): 33 s (10 atoms, 48 k-points, 6 steps) and 35 s (20 atoms, 32 k-points, 5 steps) on 4 vCPUs (Intel Xeon).", "r²SCAN+U single point with band energies (20 atoms, 120 k-points, bands at 71 k-points, spin-polarised): 64 s on 4 vCPUs (AMD EPYC 9R45).", "r²SCAN+U single point with band energies, 2 runs (20 atoms, 120 k-points, spin-polarised): 3 s (bands at 29 k-points) and 4 s (bands at 10 k-points) on one H100 GPU.", "Together these used 36 vCPU-minutes and 7 s of an H100."]}}